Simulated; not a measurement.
{"formula": "K2FeO3", "space_group": "C2/c", "property": "magnetic ground state among collinear orders", "method": {"name": "r²SCAN+U (U = 2.5 eV on Fe)", "program": "dft", "known_error": "On oxides and halides with a U in our tests, it told rightly whether a magnet has a net moment or is an antiferromagnet in 158 of 184, missed measured ordered moments by 0.3 μB on average, and gave an order to 10 of 11 that really have none. Its competing phases and elements may have used any of our builds. Put on one zero, their energies agreed within 0.13 meV per atom in nine of ten, but about one magnetic run in fifty ended in another state."}, "notes": ["The moments are spins alone, and a site's is that within a sphere whose radius is about 0.4 of its atom's shortest bond.", "A label such as O1 counts that element's sites, in the structure's order.", "In our tests on oxides, the gap in r²SCAN with a U missed measured ones by 0.5 eV on average, and was about as often too wide as too narrow."], "caution": "Some of these results are doubtful; see the notes after them.", "structure": {"cell": {"a": 9.822, "b": 7.094, "c": 5.26, "beta": 91.3}, "sites": [["K", "8f", 0.1584, 0.1456, 0.2296], ["Fe", "4e", 0, 0.5808, 0.25], ["O", "4e", 0, 0.8331, 0.25], ["O", "8f", 0.1234, 0.4611, 0.4966]], "relaxed_in": "r²SCAN+U (U = 2.5 eV on Fe)", "starting_structure": "a calculated one from the Alexandria database"}, "values": {"magnetic_order": "antiferromagnetic", "kind_of_order_is_decided_in_this_method": true, "net_moment_μB_per_formula_unit": 0.0, "site_moments_μB": {"Fe": [3.12, -3.12], "O1": [0.22, -0.22], "O2": [0.08, -0.08]}, "list_of_orders": [{"order": "the ground state's order (spins opposed in all of the Fe–Fe pairs at 2.88 Å, all at 6.02 Å and none at 6.06 Å)", "energy_meV_per_magnetic_atom": -58}, {"order": "spins opposed in all of the Fe–Fe pairs at 2.88 Å, none at 6.02 Å and all at 6.06 Å", "energy_meV_per_magnetic_atom": -58}, {"order": "spins opposed in all of the Fe–Fe pairs at 2.88 Å, half at 6.02 Å and half at 6.06 Å", "energy_meV_per_magnetic_atom": -58}, {"order": "spins opposed in half of the Fe–Fe pairs at 2.88 Å, half at 6.02 Å and all at 6.06 Å", "energy_meV_per_magnetic_atom": -28}, {"order": "parallel spins", "energy_meV_per_magnetic_atom": 0}]}, "ground_state": {"method": "r²SCAN+U", "program": "dft", "energy_above_hull_meV_per_atom": 13}, "notes_on_the_results": {"notes": ["By their coarse meshes of k-points, the list's energies can be several meV off.", "Spins are opposed in all of the Fe–Fe pairs at 2.87 Å. The spins form alternating (001) layers, 2.6 Å apart.", "This is the lowest state found from 11 collinear starts. The list's distances and energies, per Fe, are from rougher runs with fewer k-points, on the structure relaxed from parallel spins. With the two compared states relaxed and with the full k-points, this state lies 62 meV per Fe below parallel spins. The list leaves out further states, from −28 up.", "The electrons with a U may settle in several states, and this is the lowest that a search found in this cell."]}}